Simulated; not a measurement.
{"formula": "MgZrTa", "space_group": "Cmme", "property": "relaxed structure and formation energy", "method": {"name": "r²SCAN", "program": "dft", "known_error": "On alloys and other crystals with few anions or none in our tests, it missed measured formation enthalpies by 0.05 eV per atom and volumes by 1.5% on average. Its competing phases and elements may have used any of our builds. Put on one zero, their energies agreed within 0.13 meV per atom in nine of ten, but about one magnetic run in fifty ended in another state."}, "notes": ["A learned potential took the relaxation's first steps, and DFT finished it. No distortion of lower symmetry was looked for, except any that an order of spins or orbitals brings, so the crystal may be unstable against one.", "The values with spin–orbit coupling rest on a further run, with no atom moved. All the others leave it out.", "The hull is built from a list of measured and predicted phases of these elements, in the same method. Most of those were relaxed by a learned potential and then loosely by DFT, which in a few left the potential's cell as it was.", "In our tests the cohesive energies of 22 transition metals missed by 0.4 eV per atom on average, and a compound carries its elements' errors in proportion.", "The states at the Fermi level are averaged over about 0.1 eV.", "The formation energy is relative to hcp Mg, ω-Zr (lower in r²SCAN than its usual form) and bcc Ta.", "Our list of phases has no other structure of this formula, so none was compared."], "structure": {"cell": {"a": 3.527, "b": 4.838, "c": 14.689}, "sites": [["Mg", "4g", 0, 0.25, 0.0869], ["Zr", "4g", 0, 0.25, 0.7312], ["Ta", "4g", 0, 0.25, 0.4269]], "relaxed_in": "r²SCAN", "before_relaxation": {"source": "a calculated one from the Alexandria database", "space_group": "Cmme", "cell": {"a": 3.543, "b": 4.831, "c": 14.741}, "sites": [["Mg", "4g", 0, 0.25, 0.0868], ["Zr", "4g", 0, 0.25, 0.7327], ["Ta", "4g", 0, 0.25, 0.4264]]}}, "values": {"formation_energy_eV_per_atom": 0.059, "energy_above_hull_meV_per_atom": 78, "cohesive_energy_eV_per_atom": 5.06, "band_gap_eV": 0.0, "states_at_fermi_level_per_eV_per_atom": 0.92, "unenhanced_sommerfeld_coefficient_mJ_per_K2_per_mol_of_atoms": 2.17, "density_g_per_cm3": 7.86, "volume_Å3_per_atom": 20.88, "magnetic_order": "none", "formation_energy_with_spin_orbit_eV_per_atom": 0.057, "band_gap_with_spin_orbit_eV": 0.0, "states_at_fermi_level_with_spin_orbit_per_eV_per_atom": 0.94, "dimensions_of_bonding": 3, "is_polar": false, "nearest_neighbours_Å": {"Ta–Ta": 2.78, "Zr–Ta": 2.92, "Mg–Mg": 2.99}, "neighbours": {"Mg": "10 Mg (6 at 2.99 to 3.10 and 4 at 3.52 to 3.53 Å) and 4 Zr (2 at 3.20 and 2 at 3.60 Å)", "Zr": "4 Ta (2 at 2.92 and 2 at 3.35 Å), 6 Zr (4 at 2.99 and 2 at 3.53 Å) and 4 Mg (2 at 3.20 and 2 at 3.60 Å)", "Ta": "10 Ta at 2.78 to 3.53 Å and 4 Zr (2 at 2.92 and 2 at 3.35 Å)"}, "lowest_mixture_of_other_formulas": [{"formula": "MgZr", "space_group": "P4/nmm", "share_of_atoms": 0.667, "formation_energy_eV_per_atom": -0.023, "structure_is_from": "OQMD"}, {"formula": "Ta", "space_group": "P-42_1m", "share_of_atoms": 0.333, "formation_energy_eV_per_atom": -0.01, "lies_below_the_elements_reference": true, "structure_is_from": "the Materials Project"}], "energy_above_that_mixture_meV_per_atom": 78}, "notes_on_the_results": {"notes": ["No lower state came from starting with parallel or opposed spins."]}, "run_times": {"relaxation_and_ground_state": ["The learned potential PET-MAD, first guess at the structure, which DFT may not use (6 atoms): 11 s on 4 vCPUs (AMD EPYC).", "r²SCAN single point, 17 runs: from 5 s (6 atoms, 256 k-points, light settings) to 37 s (12 atoms, 144 k-points, spin-polarised, light settings) on 4 vCPUs, summing to 5.6 min.", "r²SCAN single point (12 atoms, 144 k-points, spin-polarised, light settings): 17 s on 16 vCPUs (AMD EPYC).", "r²SCAN relaxation, 2 runs (6 atoms): 11 s (864 k-points, 5 steps) and 24 s (392 k-points, 7 steps) on 16 vCPUs (AMD EPYC).", "r²SCAN single point with band energies (6 atoms, 392 k-points, bands at 348 k-points): 12 s on 16 vCPUs (AMD EPYC).", "r²SCAN single point with density of states (6 atoms, 162 k-points, 1,296-point k-mesh for the density of states): 18 s on 4 vCPUs (Intel Xeon).", "r²SCAN+SOC single point with density of states (6 atoms, 162 k-points, 1,296-point k-mesh for the density of states): 24 s on 16 vCPUs (AMD EPYC).", "Together these used 48 vCPU-minutes."]}}